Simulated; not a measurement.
{"property": "how strain changes a hop's barrier", "host": "crystalline InGaZnO4 with Ga and Zn ordered", "formula": "InGaZnO4", "defect": "an interstitial Be", "symbol": "Be_i", "method": "Plane-wave PAW DFT, in a supercell of 168 sites with one k-point away from Γ, Gaussian smearing of 0.01 eV and no symmetry, at 0 K and without vibrations, dispersion or spin–orbit coupling. The starts are the lowest form and the highest saddle of the lowest path for long-range travel that a search with elastic bands had found in r²SCAN, without strain and with an older build. r²SCAN relaxed the atoms to 0.005 eV/Å without strain, and to 0.01 at each strain of the series. The saddle, to twice those forces, came from a minimum-mode search that tested its curvature and order once but not its ends, and was mostly followed by relaxations across that mode and our own Newton steps along it. HSE06 and PBEsol each moved the atoms again, without strain. Each method has its own lattice and elastic constants, and its cutoff's middle is 570 eV in r²SCAN, 510 eV in HSE06 and 510 eV in PBEsol. Each relaxed cell was searched for lower electronic states. A strained one starts from the unstrained structure and magnetic order, so another form may come lower under strain. Dipoles come from the stress less the perfect supercell's, averaged over the defect's own symmetry. Charged formation energies have Kumagai and Oba's correction, with r²SCAN's static permittivity and its slope in the strain. Their dipoles take the band edge's own slope, in place of the program's estimated offset. A barrier is a plain difference of energies.", "known_error": "This kind missed its check against measurements. The main methods missed five measured migration volumes, all small, by 93% of their mean size on average. Only one was in a host with a gap, germanium, where r²SCAN has the right sign but over twice the size. No saddle's anisotropy was checked. A migration volume can depend on the supercell's size, mostly in oxides and Ge. In r²SCAN a larger supercell changed 13 of 77 migration volumes by over 10% and 0.5 Å³, with a median of 19% among those. Ten of them were among the 32 in oxides, and two among the five in Ge.", "definitions": "Strain and stress are positive in tension. The conventional cell's a lies along x and its b in the plane of x and y, and tensors are listed as xx, yy, zz, yz, xz and xy. The elastic dipole is minus the formation energy's slope in the strain, with the atoms' chemical potentials fixed. The relaxation volume is that energy's slope in the pressure, where 1 Å³ is 6.24 meV/GPa. It's the crystal's change of volume at a fixed number of sites. An atom's listed neighbours are only its nearest, and may leave out bonds that are over about a tenth longer. A charged defect's values depend on where its electrons go, and have the Fermi level tied to the valence band's top unless they name the conduction band. Where a strain splits either edge, dipoles and slopes take its mean. The barrier is the saddle's energy over the lowest form's, which needn't lie beside it, and leaves out the defect's formation. The migration dipole is the saddle's less the mean over the lowest form's orientations, and a positive migration volume means that pressure raises the barrier. Under biaxial strain the crystal is a film on the named plane with a free face, and under uniaxial stress a bar along the named direction with free sides, both by linear elasticity.", "notes": ["Another form lay within 0.15 eV of the lowest, and could fall below it under strain.", "This charge needn't be the stable one at a given Fermi level.", "The series changes the barrier by more than the margin at which the search met another path's top. No such rival was strained, so at the larger strains this needn't be the barrier to travel.", "Without strain, one such path runs only along one line, or any equivalent one, and the search found none as low that spreads further."], "host_crystal": {"space_group": "P2/m", "a_b_c_Å": {"r²SCAN": [5.758, 3.296, 8.828], "HSE06": [5.751, 3.292, 8.862], "PBEsol": [5.761, 3.3, 8.824]}, "β_in_r²SCAN_degrees": 103.1, "volume_per_atom_Å3": {"r²SCAN": 11.65, "HSE06": 11.67, "PBEsol": 11.67}, "bulk_modulus_GPa": {"r²SCAN": 176, "HSE06": 171, "PBEsol": 168}, "elastic_constants_in_r²SCAN_GPa": {"C11": 273, "C12": 148, "C13": 137, "C15": 7, "C22": 276, "C23": 134, "C25": -10, "C33": 220, "C35": 2, "C44": 71, "C46": -10, "C55": 70, "C66": 61}, "band_gap_eV": {"r²SCAN": 1.79, "HSE06": 3.03, "PBEsol": 1.14}, "gap_under_pressure_meV_per_GPa": {"r²SCAN": 19.7, "HSE06": 23.1, "PBEsol": 20.7}}, "lowest_form": {"charge": 2, "net_spin_μB": 0, "structure_in_r²SCAN": {"point_group_within_0.1_Å": "m", "in_words": "One Be lies between the sites, with 4 O at 1.58 to 1.72 Å. One In has 4 O at 2.09 to 2.19 Å, 1 Be at 2.40 Å and 2 O at 2.40 Å, and lies 0.87 Å from a site of In, which in the perfect crystal has 6 neighbours at a mean 2.19 Å. The host's other largest moves are O by 0.34 Å, O by 0.33 Å and O by 0.32 Å.", "nearest_atoms_Å": ["In -0.04 -0.01 1.20", "Be 0.04 0.01 -1.20", "O 0.09 0.01 -2.78", "O -0.78 1.37 -0.63", "O -0.78 -1.36 -0.63", "O 1.70 0.00 -0.78", "O 1.06 1.75 1.47", "O 1.06 -1.76 1.47", "O -2.11 0.00 1.55", "O -0.10 -0.01 3.39"]}, "Bader_charges_and_volumes_in_r²SCAN": "Be +1.75 e and 1.4 Å³; In +1.91 e and 11.6 Å³; the perfect host's Ga +1.97 e and 8.1 Å³; the perfect host's In +1.96 e and 11.7 Å³; the perfect host's O -1.32 e and 13.0 Å³; the perfect host's Zn +1.34 e and 9.9 Å³", "elastic_dipole_eV": {"r²SCAN": [4.1, -2.0, 24.1, 0.0, 0.1, 0.0], "HSE06": [3.2, -3.5, 22.8, 0.0, 0.9, 0.0], "PBEsol": [4.0, -1.8, 23.0, 0.0, 0.0, 0.0]}, "relaxation_volume_Å3": {"r²SCAN": 10.9, "HSE06": 11.1, "PBEsol": 10.4}, "relaxation_volume_with_the_Fermi_level_at_the_conduction_band_Å3": {"r²SCAN": 17.2, "HSE06": 18.5, "PBEsol": 17.1}}, "saddle": {"charge": 2, "net_spin_μB": 0, "structure_in_r²SCAN": {"point_group_within_0.1_Å": "1", "in_words": "One Be lies between the sites, with 3 O at 1.60 to 1.65 Å. The host's other largest moves are O by 0.65 Å, In by 0.58 Å and O by 0.43 Å.", "nearest_atoms_Å": ["Be 0.00 0.00 0.00", "O 1.02 1.20 0.31", "O -1.53 -0.19 0.44", "O 0.81 -1.44 0.13", "In -0.89 1.44 1.98", "O -0.93 1.38 4.38"]}, "Bader_charges_and_volumes_in_r²SCAN": "Be +1.75 e and 1.5 Å³", "elastic_dipole_eV": {"r²SCAN": [10.2, 3.8, 23.1, 1.2, 0.0, -0.2], "HSE06": [9.7, 3.1, 22.2, 1.1, 0.7, -0.4], "PBEsol": [9.7, 3.7, 21.9, 1.2, 0.0, -0.1]}, "relaxation_volume_Å3": {"r²SCAN": 13.3, "HSE06": 13.7, "PBEsol": 12.9}, "relaxation_volume_with_the_Fermi_level_at_the_conduction_band_Å3": {"r²SCAN": 19.7, "HSE06": 21.1, "PBEsol": 19.6}}, "hop": {"largest_moves_between_its_ends": "Be by (0.9, -1.6, 0.6) Å", "barrier_eV": {"r²SCAN": 1.19, "HSE06": 1.14, "PBEsol": 1.08}, "migration_dipole_eV": {"r²SCAN": [6.1, 5.9, -1.0, 1.2, -0.1, -0.2], "HSE06": [6.6, 6.6, -0.5, 1.1, -0.2, -0.4], "PBEsol": [5.8, 5.6, -1.1, 1.2, 0.0, -0.1]}, "migration_volume_Å3": {"r²SCAN": 2.5, "HSE06": 2.7, "PBEsol": 2.5}, "slopes_of_the_barrier": {"meV_per_%_of_biaxial_strain": {"(0 0 1)": {"r²SCAN": -132, "HSE06": -138, "PBEsol": -127}}, "meV_per_%_of_strain_under_uniaxial_stress": {"[1 0 0]": {"r²SCAN": -45, "HSE06": -47, "PBEsol": -43}}}, "classical_rates_with_an_assumed_prefactor_of_1e13_per_s": {"at_400_°C": {"log10_of_hops_per_s": {"r²SCAN": 4.1, "HSE06": 4.5, "PBEsol": 4.9}, "factor_at_1_GPa_of_pressure": {"r²SCAN": 0.77, "HSE06": 0.75, "PBEsol": 0.76}, "range_of_the_methods_in_decades": 0.9}}}, "agreement_of_the_methods": "Each of the defect's volumes and slopes has 3 methods. Of the 7 that aren't close to zero, they agree on every sign, and their range is a median 8% of the largest size.", "series_in_r²SCAN": {"hydrostatic_pressure": {"volume_change_%": [-1.5, 0.0, 1.5], "pressure_GPa": [2.74, 0.0, -2.53], "lowest_form": {"mean_distance_from_Be_to_its_4_nearest_O_Å": [1.661, 1.667, 1.673]}, "saddle": {"mean_distance_from_Be_to_its_3_nearest_O_Å": [1.62, 1.62, 1.62]}, "barrier_eV": [1.23, 1.191, 1.148]}, "biaxial_strain_on_(0 0 1)": {"strain_%": [-2.0, -1.0, 0.0, 1.0, 2.0], "stress_GPa": [-5.51, -2.65, 0.0, 2.46, 4.73], "volume_change_per_unit_strain": 0.77, "lowest_form": {"mean_distance_from_Be_to_its_4_nearest_O_Å": [1.653, 1.66, 1.667, 1.674, 1.68]}, "saddle": {"mean_distance_from_Be_to_its_3_nearest_O_Å": [1.601, 1.611, 1.62, 1.63, 1.637]}, "barrier_eV": [1.453, 1.323, 1.191, 1.059, 0.929]}, "uniaxial_stress_along_[1 0 0]": {"strain_%": [-1.0, 0.0, 1.0], "stress_GPa": [-1.65, 0.0, 1.64], "volume_change_per_unit_strain": 0.25, "lowest_form": {"mean_distance_from_Be_to_its_4_nearest_O_Å": [1.664, 1.667, 1.67]}, "saddle": {"mean_distance_from_Be_to_its_3_nearest_O_Å": [1.616, 1.62, 1.624]}, "barrier_eV": [1.234, 1.191, 1.144]}}, "run_times": ["r²SCAN relaxation and search for lower states of the perfect supercell, in the DFT code (168 atoms): 88 s on 16 vCPUs (AMD EPYC).", "r²SCAN relaxation and search for lower states, in the DFT code (169 atoms): 89 s on 16 vCPUs (AMD EPYC).", "r²SCAN relaxations and searches for lower states under strain of the perfect supercell, in the DFT code, 3 runs (168 atoms): 141 to 273 s each on 16 vCPUs (AMD EPYC).", "r²SCAN relaxations and searches for lower states under strain, in the DFT code (169 atoms): 738 s on 16 vCPUs (AMD EPYC).", "r²SCAN saddle search and search for lower states, in the DFT code (169 atoms): 349 s on 16 vCPUs (AMD EPYC).", "r²SCAN saddle searches and searches for lower states under strain, in the DFT code (169 atoms): 922 s on 16 vCPUs (AMD EPYC).", "HSE06 relaxation and search for lower states of the perfect supercell, in the DFT code (168 atoms): 39 s on one H100.", "HSE06 relaxation and search for lower states, in the DFT code (169 atoms): 33 s on one H200.", "HSE06 saddle search and search for lower states, in the DFT code (169 atoms): 48 s on one H200.", "PBEsol relaxation and search for lower states of the perfect supercell, in the DFT code (168 atoms): 95 s on 8 vCPUs (AMD EPYC).", "PBEsol relaxation and search for lower states, in the DFT code (169 atoms): 93 s on 8 vCPUs (AMD EPYC).", "PBEsol saddle search and search for lower states, in the DFT code (169 atoms): 91 s on 8 vCPUs (AMD EPYC)."]}